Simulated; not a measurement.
{"formula": "Cd2TeSe", "space_group": "P3m1", "property": "effective masses", "method": {"name": "r²SCAN+rVV10 without spin–orbit coupling or phonons, as the bare bands' conductivity masses, averaged over each edge's carriers at 300 K", "program": "The DFT code and BoltzTraP2 26.3.1", "known_error": "In our tests against HSE06 with spin–orbit coupling, r²SCAN's mean masses were 8% off for the electrons of 12 semiconductors and 13% off for the holes of nine, which were mostly too light."}, "notes": ["A carrier's mass is the harmonic mean over directions.", "The distance to the next band is the least at one k-point, among the states within 0.1 eV of the edge.", "Spin–orbit coupling on its heavy atoms can change the masses markedly.", "Spin–orbit coupling splits a degenerate valence top, and can make the holes' density-of-states mass lighter.", "The remaining notes are on the crystal's structure and ground state.", "Without spin–orbit coupling, a narrow gap in r²SCAN+rVV10 of a compound of Sb, Te, Hg or Tl can be too wide as well as too narrow.", "With spin–orbit coupling a gap in r²SCAN+rVV10 is usually too narrow, so it needn't be nearer the real one than the gap without."], "caution": "The crystal's structure or ground state is in some doubt; see the notes after the results.", "values": {"electron_mass_mₑ": 0.11, "electron_masses_by_direction_mₑ": {"in the ab plane": 0.11, "along c": 0.1}, "electron_density_of_states_mass_mₑ": 0.098, "effective_density_of_conduction_states_at_300_K_per_cm3": 7.7e+17, "conduction_bottom_at": "Γ", "distance_to_the_next_conduction_band_eV": 1.7, "hole_mass_mₑ": 0.77, "hole_masses_by_direction_mₑ": {"in the ab plane": 0.58, "along c": 2.3}, "hole_density_of_states_mass_mₑ": 1.4, "effective_density_of_valence_states_at_300_K_per_cm3": 4.2e+19, "valence_top_at": "Γ", "distance_to_the_next_valence_band_eV": 0.0}, "structure": {"cell": {"a": 4.459, "c": 7.303}, "sites": [["Cd", "1a", 0, 0, 0], ["Cd", "1b", "1/3", "2/3", 0.4678], ["Te", "1a", 0, 0, 0.613], ["Se", "1b", "1/3", "2/3", 0.1059]], "relaxed_in": "r²SCAN+rVV10", "starting_structure": "a calculated one from the Materials Project"}, "ground_state": {"method": "r²SCAN+rVV10", "program": "dft", "energy_above_hull_meV_per_atom": 21, "magnetic_order": "none"}, "notes_on_the_results": {"notes": ["Two bands meet at the valence top.", "The remaining notes are on the crystal's structure and ground state.", "Another structure of this formula, one from the Materials Project in space group P-4m2, lies 6 meV per atom below the crystal."]}, "run_times": {"this_property": ["r²SCAN+rVV10 single point with band energies, 4 runs (4 atoms, 240 k-points): from 9 s (bands at 54 k-points) to 13 s (bands at 193 k-points) on 4 vCPUs (AMD EPYC), summing to 45 s.", "r²SCAN+rVV10 single point with band energies, 2 runs (4 atoms, 240 k-points, bands at 320 k-points): 5 to 7 s each on 16 vCPUs (AMD EPYC).", "BoltzTraP2, band interpolation and Boltzmann transport (4 atoms, 4 bands, 488 irreducible k-points): 22 s on 4 vCPUs (AMD EPYC).", "Together these used 7.7 vCPU-minutes."]}}